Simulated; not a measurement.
{"property": "adsorption energy", "adsorbate": "SiH3", "adsorbate_name": "silyl radical", "adsorbate_formula": "H3Si", "surface": "bare RuAl(110)", "series": ["Adsorption of SiHx on bare RuAl(110), changing the number of H", "Adsorption of SiH3 on bare silicides and aluminides, changing the compound"], "definition": "The energy of the slab with one adsorbate, less those of the relaxed clean slab and the free adsorbate, so that a negative one means binding. It has no zero-point, thermal or spin–orbit term.", "method": "Plane-wave PAW DFT, with a dipole correction and Gaussian smearing of 0.2 eV, extrapolated to none. r²SCAN+rVV10 relaxed the slabs at a cutoff of 570 eV with a shifted 2×2 mesh, and their energies are single points with a Γ-centred 3×3 mesh. rev-vdW-DF2, vdW-DF2 and RPBE each relaxed the lowest structure and its references again, with no search of its own (so a looser form may be lower in it) and with the slab scaled to its own lattice, at 510 eV (570 for vdW-DF2). The free adsorbate is in a box, at Γ with 0.01 eV of smearing. The DFT code's cutoffs are the middle of a smooth edge, and its single points have its search for lower electronic states. The slab's runs have no spin, though r²SCAN+rVV10 would lower the clean one's free energy at this smearing by 0.04 eV by making it magnetic, which is probably an artefact.", "slab": "The slab was cut from the bulk crystal, with 4 atomic layers. The lowest 2 are held at the bulk's places. Its cell has 32 Ru and 32 Al, and one adsorbate on one side, which is 1.00 per nm².", "search": "The learned potential PET-MAD with D3 and another learned potential proposed poses from 208 starts and 48 further moves. DFT took a few steps in 11 trials, and went on to relax 5. The search was for the whole molecule, and didn't look for its reactions, whose products may lie much lower. Starts were put in contact, so a barrier may lie between the gas and a structure here.", "known_errors": "Against 21 measured energies of atoms, CH₃, CO and NO on late transition metals, most at a higher coverage than ours, r²SCAN+rVV10 failed our check. It missed them by 0.55 eV on average (23% of their mean), always binding too strongly, and changes between like cases by 0.14 eV (38%). The other methods' errors in the energies were 20% in rev-vdW-DF2, 8% in vdW-DF2 and 8% in RPBE. For CO and NO alone r²SCAN+rVV10's error was 51%, and it put CO on another site on 4 of 5 metals where it is measured on top. None of those adsorbates had Si. Against the RPA on its own structures, on Cu, Ru, Mo and TiN, r²SCAN+rVV10 bound molecules more strongly by 0.42 eV on average (44%, in 38 cases), and atoms and radicals by 0.45 eV (12%, in 17). rev-vdW-DF2 did so by 21% and 13%. In 70 random cases, two searches that were at least as thorough as this one differed by over 0.05 eV in five (by up to 1.2 eV, or about 50%), and in a sixth only one of them found a minimum with the molecule whole. So a lower structure is missed in a few per cent or more. In 25 cases, 1.3 to 2 times the area moved the energy by 0.02 eV on average (1%), and 0.19 at most. On ten metallic faces two more held layers moved CO's and O's energies by 0.06 eV on average (2%), and by 0.13 at most.", "doubts": ["Some of these results are doubtful; see the notes after them."], "adsorption_energy_eV": {"r²SCAN+rVV10": -3.08, "rev-vdW-DF2": -2.89, "vdW-DF2": -2.01, "RPBE": -2.36}, "agreement": "The 4 functionals agree on the sign. They span 1.07 eV, or 35% of r²SCAN+rVV10's value.", "lower_product_from_another_start": {"about": "So in r²SCAN+rVV10 the whole adsorbate is at best metastable. The barrier to this wasn't calculated and may be high, and other products may lie lower.", "binding": "It is split into SiH (bonded to the surface's Ru) and 2 × H (bonded to the surface's Ru). Within the adsorbate 2 Si–H bonds opened.", "energy_from_the_same_zero_eV": {"r²SCAN+rVV10": -4.99, "rev-vdW-DF2": -4.6, "vdW-DF2": -3.15, "RPBE": -3.98}}, "in_r²SCAN+rVV10": {"geometry": {"about": "A bond here is a distance within 0.4 Å of the sum of two covalent radii, or 0.3 Å with H.", "binding": "1 of its H is bonded to 1 Ru of the surface; its Si is bonded to 2 Al and 2 Ru of the surface.", "bonds_to_the_surface": {"adsorbate H (which had bonds to 1 Si) to surface Ru": {"ang": [1.69], "bond_index_ICOBI": [0.38]}, "adsorbate Si (which had bonds to 3 H) to surface Ru": {"ang": [2.58, 2.65], "bond_index_ICOBI": [0.45, 0.27]}, "adsorbate Si (which had bonds to 3 H) to surface Al": {"ang": [2.6, 2.6], "bond_index_ICOBI": [0.35, 0.35]}}, "height_of_its_lowest_Si_over_the_outermost_Al_and_Ru_ang": 1.9, "its_most_changed_bonds_free_and_adsorbed_ang": {"Si–H": [[1.482, 1.757], [1.482, 1.495], [1.482, 1.494]]}, "angles_free_and_adsorbed_deg": {"at its bonded Si": [[111.5, 111.5, 111.5], [93.2, 93.2, 104.3]]}, "largest_move_in_the_slab_but_for_H_ang": {"Ru": 0.24}, "shortest_distance_to_its_periodic_images_ang": 8.22}, "parts_of_the_energy_eV": {"straining_the_slab": 0.39, "straining_the_adsorbate": 0.79, "joining_the_two_in_those_shapes": -4.26}, "rVV10's_term_within_the_whole_eV": -0.22, "bader_charges_e": {"net_on_the_adsorbate's_atoms": -0.34, "at_its_closest_bonds_before_and_after": {"adsorbate H (which had bonds to 1 Si)": [-0.69, -0.44], "surface Ru": [-1.84, -1.53], "adsorbate Si (which had bonds to 3 H)": [2.07, 1.44], "surface Al": [1.72, 1.94]}}, "dipole_of_the_free_adsorbate_debye": 0.02, "work_function_clean_and_covered_eV": [4.82, 4.93], "d_band_centre_of_the_clean_site_from_the_fermi_level_eV": {"Ru": -0.92}, "moments_muB": {"free_adsorbate": 1.0, "clean_slab": 0.0, "slab_with_the_adsorbate": 0.0, "of_which_on_the_adsorbate_by_hirshfeld": 0.0}, "vibrations": {"about": "Harmonic and unscaled. The slab is fixed but for atoms bonded to the adsorbate (unless 6.5 or more times as heavy as their partner), so some modes are partly the slab's. The zero-point change is with all of it fixed. The adsorbed list has only modes with over 12% of their kinetic energy on the adsorbate, so it may lack the Al–Si stretching against the surface, in which mostly the slab's lighter atom moves. Modes against the surface are rough, and those under 100 cm⁻¹ aren't listed.", "free_per_cm": [2242, 2241, 2203, 932, 931, 718], "adsorbed_per_cm": [2135, 2126, 1656, 953, 939, 607, 598, 396, 383, 374, 323, 265, 249, 247, 153, 119], "change_of_zero_point_energy_on_adsorption_eV": 0.06}, "structure": {"about": "In Å, from the slab's nearest atom, with z along the outward normal.", "cell_ang": [[11.907, 0.0, 0.0], [-5.954, 8.42, 0.0], [0.0, 0.0, 23.0]], "adsorbate": ["Si 0.00 -2.00 1.75", "H 0.00 -0.24 1.68", "H -1.18 -2.05 2.66", "H 1.18 -2.05 2.66"], "nearest_atoms_of_the_slab": ["Ru 0.00 0.00 0.00", "Ru -0.01 -3.85 -0.06", "Al 1.66 -1.95 -0.25", "Al -1.66 -1.94 -0.25", "Al -1.45 2.16 -0.14", "Al 1.45 2.18 -0.14", "Ru 3.05 0.18 -0.17", "Ru -3.07 0.19 -0.17", "Ru -3.03 -4.10 -0.16", "Ru 3.04 -4.10 -0.16"]}}, "as_the_other_functionals_relaxed_it": {"rev-vdW-DF2": {"lattice_longer_by_percent": 0.5, "bond_from_its_H_to_Ru_ang": 1.71}, "vdW-DF2": {"lattice_longer_by_percent": 2.7, "binding": "Its Si is bonded to 1 Ru of the surface; 1 of its H is bonded to 1 Ru of the surface.", "bond_from_its_Si_to_Ru_ang": 2.55}, "RPBE": {"lattice_longer_by_percent": 1.5, "bond_from_its_H_to_Ru_ang": 1.71}}, "orbital_levels_from_the_vacuum_eV": {"about": "An empty level within 1.2 eV of the vacuum is left out.", "r²SCAN+rVV10": {"free_adsorbate": {"highest_filled": -5.62, "lowest_empty": -2.9}}}, "notes_on_the_results": {"doubts": ["It counts as whole, but has 1 Si–H bond stretched by over 18%, and so has gone part of the way to a reaction."]}, "runs_below": "They are those on the slab with its adsorbate, and any that ran out of memory. The references' had like inputs, and are left out with their warnings. The first steps were stopped after six on purpose, which the DFT code can call a failure.", "run_times": ["relaxations with a learned potential, and not DFT (68 atoms): 26 s on one shared H100.", "search for poses with the learned potential PET-MAD-S 1.6.0 and D3 (68 atoms): 538 s on 16 vCPUs (Intel Xeon).", "r²SCAN+rVV10 first steps from several poses in the DFT code, 4 runs (68 atoms): 94 to 356 s each on 8 vCPUs (AMD EPYC).", "r²SCAN+rVV10 relaxation, 4 runs (68 atoms): 61 to 170 s each on 8 vCPUs (AMD EPYC, Intel Xeon).", "r²SCAN+rVV10 forces at displaced structures, for vibrations, in the DFT code (68 atoms): 1,700 s on 8 vCPUs (AMD EPYC).", "r²SCAN+rVV10 single point, 2 runs (68 atoms): 209 to 405 s each on 8 vCPUs (AMD EPYC).", "rev-vdW-DF2 relaxation, 2 runs (68 atoms): 65 to 69 s each on 8 vCPUs (AMD EPYC).", "rev-vdW-DF2 single point, 2 runs (68 atoms): 47 to 64 s each on 8 vCPUs (AMD EPYC, Intel Xeon).", "vdW-DF2 relaxation, 2 runs (68 atoms): 73 to 219 s each on 8 vCPUs (Intel Xeon).", "vdW-DF2 single point, 2 runs (68 atoms): 60 to 157 s each on 8 vCPUs (AMD EPYC, Intel Xeon).", "RPBE relaxation, 2 runs (68 atoms): 47 to 68 s each on 8 vCPUs (AMD EPYC, Intel Xeon).", "RPBE single point, 2 runs (68 atoms): 44 to 69 s each on 8 vCPUs (AMD EPYC, Intel Xeon)."]}